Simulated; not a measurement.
{"formula": "KPb2Cl5", "space_group": "P2_1/c", "property": "the optical frequencies, with the atoms that move in each", "method": {"name": "lattice dynamics at Γ, starting from the crystal as relaxed in r²SCAN", "program": "our DFT code", "run_in": "r²SCAN", "as_run": ["Our DFT code calculated the vibrations at Γ by perturbation theory in r²SCAN, for the relaxed crystal."], "in_general": "The harmonic frequencies at the zone centre of the primitive cell are calculated in the ground state's own method and magnetic order, for a metal or an insulator. They leave out the longitudinal shift, anharmonicity and the rest of the zone, so they can't show that a crystal is stable. Against 15 or more crystals' measurements, r²SCAN's and HSE06's highest frequency was typically 2 or 3% off, more if soft. Our DFT code gives the force constants, or VASP the forces on displaced atoms, from which our own scripts take them. The scripts impose the crystal's symmetry and the acoustic sum rule, and find the modes."}, "notes": ["Our DFT code calculated the vibrations at Γ by perturbation theory in r²SCAN, for the relaxed crystal."], "structure": {"cell": {"a": 8.863, "b": 7.992, "c": 12.565, "beta": 90.04}, "sites": [["K", "4e", 0.0098, 0.0478, 0.329], ["Pb", "4e", 0.2446, 0.5671, 0.4942], ["Pb", "4e", 0.5103, 0.002, 0.3249], ["Cl", "4e", 0.0409, 0.1764, 0.0833], ["Cl", "4e", 0.265, 0.6895, 0.72], ["Cl", "4e", 0.2676, 0.1529, 0.8118], ["Cl", "4e", 0.2772, 0.5408, 0.9982], ["Cl", "4e", 0.4577, 0.1646, 0.0998]], "relaxed_in": "r²SCAN", "starting_structure": "a measured one from the Crystallography Open Database"}, "values": {"lowest_optical_vibration_at_Γ_in_cm⁻¹": 29, "highest_vibration_at_Γ_without_the_longitudinal_shift_in_cm⁻¹": 215}, "notes_on_the_results": {"notes": ["Optical vibrations at Γ in cm⁻¹, each with the element that has the largest share of its kinetic energy: 29 (93% Pb), 32 (79% Pb), 34 (93% Pb), 34 (95% Pb), 34 (96% Pb), 38 (87% Pb), 38 (85% Pb), 41 (81% Pb), 42 (61% Pb), 44 (53% Pb), 44 (75% Pb), 45 (78% Pb), 48 (75% Pb), 48 (53% Pb), 51 (55% Pb), 54 (60% Pb), 54 (68% Pb), 57 (72% Pb), 62 (75% Pb), 63 (59% Cl), 65 (59% Pb), 67 (49% Pb), 72 (51% Cl), 73 (53% Cl), 73 (51% Cl), 74 (59% Cl), 75 (49% Cl), 75 (60% Cl), 76 (42% Cl), 78 (68% Cl), 85 (49% Pb), 87 (40% Cl), 87 (61% Cl), 88 (49% K), 88 (42% Cl), 89 (54% K), 94 (54% Cl), 95 (83% Cl), 99 (72% Cl), 99 (61% Cl), 101 (76% Cl), 104 (66% K), 104 (45% Cl), 105 (62% Cl), 106 (50% Cl), 106 (67% K), 106 (60% Cl), 109 (68% Cl), 109 (84% Cl), 110 (85% Cl), 114 (56% K), 115 (88% Cl), 120 (95% Cl), 122 (75% Cl), 122 (59% K), 123 (86% Cl), 124 (86% Cl), 124 (86% Cl), 126 (98% Cl), 128 (93% Cl), 130 (75% Cl), 131 (95% Cl), 134 (94% Cl), 137 (97% Cl), 137 (94% Cl), 140 (94% Cl), 142 (97% Cl), 143 (90% Cl), 147 (97% Cl), 149 (93% Cl), 152 (99% Cl), 153 (89% Cl), 154 (96% Cl), 156 (96% Cl), 157 (93% Cl), 158 (95% Cl), 159 (98% Cl), 161 (98% Cl), 164 (98% Cl), 165 (96% Cl), 171 (96% Cl), 172 (92% Cl), 173 (96% Cl), 175 (93% Cl), 188 (95% Cl), 195 (95% Cl), 197 (98% Cl), 197 (93% Cl), 206 (96% Cl), 209 (97% Cl), 209 (94% Cl), 215 (96% Cl), 215 (99% Cl). In a polar crystal these are the transverse frequencies.", "Each element's frequency in cm⁻¹, if one of its atoms moved in every primitive cell, all in step, with the other atoms held, as a root mean square over sites and directions: K 96, Pb 67 and Cl 139. The root mean square of all the frequencies at Γ, with the three acoustic ones as zero, is 120 cm⁻¹."]}, "run_times": {"this_calculation": ["Our DFT code, r²SCAN DFPT Γ-point phonons with their ground state (32 atoms, 12 k-points): 24 min on 16 vCPUs (Intel Xeon)."]}}